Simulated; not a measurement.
{"formula": "RbNaZn2Sb2", "space_group": "P-3m1", "property": "relaxed structure and formation energy", "method": {"name": "r²SCAN+rVV10", "program": "dft"}, "notes": ["A learned potential took the relaxation's first steps, and DFT finished it. No distortion of lower symmetry was looked for, except any that an order of spins or orbitals brings, so the crystal may be unstable against one.", "The values with spin–orbit coupling rest on a further run, with no atom moved. All the others leave it out.", "The hull is built from a list of measured and predicted phases of these elements, in the same method. Most of those were relaxed by a learned potential and then loosely by DFT, which in a few left the potential's cell as it was.", "The formation energy is relative to bcc Rb, bcc Na, hcp Zn and rhombohedral Sb.", "Our list of phases has no other structure of this formula, so none was compared.", "Without spin–orbit coupling, a narrow gap in r²SCAN+rVV10 of a compound of Sb, Te, Hg or Tl can be too wide as well as too narrow.", "With spin–orbit coupling a gap in r²SCAN+rVV10 is usually too narrow, so it needn't be nearer the real one than the gap without."], "structure": {"cell": {"a": 4.496, "c": 9.842}, "sites": [["Rb", "1a", 0, 0, 0], ["Na", "1b", 0, 0, 0.5], ["Zn", "2d", "1/3", "2/3", 0.2972], ["Sb", "2d", "1/3", "2/3", 0.7224]], "relaxed_in": "r²SCAN+rVV10", "before_relaxation": {"source": "a calculated one from the Alexandria database", "space_group": "P-3m1", "cell": {"a": 4.565, "c": 10.135}, "sites": [["Rb", "1a", 0, 0, 0], ["Na", "1b", 0, 0, 0.5], ["Zn", "2d", "1/3", "2/3", 0.2975], ["Sb", "2d", "1/3", "2/3", 0.7234]]}}, "values": {"formation_energy_eV_per_atom": -0.444, "energy_above_hull_meV_per_atom": 3, "cohesive_energy_eV_per_atom": 2.26, "band_gap_eV": 1.01, "gap_is_direct": false, "least_direct_gap_eV": 1.02, "density_g_per_cm3": 4.65, "volume_Å3_per_atom": 28.72, "magnetic_order": "none", "formation_energy_with_spin_orbit_eV_per_atom": -0.444, "band_gap_with_spin_orbit_eV": 0.82, "least_direct_gap_with_spin_orbit_eV": 0.83, "dimensions_of_bonding": 3, "is_polar": false, "nearest_neighbours_Å": {"Zn–Sb": 2.6, "Na–Zn": 3.27, "Rb–Sb": 3.77}, "neighbours": {"Rb": "6 Sb at 3.77 Å, 6 Zn at 3.91 Å and 6 Rb at 4.50 Å", "Na": "6 Zn at 3.27 Å and 6 Sb at 3.40 Å", "Zn": "3 Sb at 2.60 Å, 3 Na at 3.27 Å and 3 Rb at 3.91 Å", "Sb": "3 Zn at 2.60 Å, 3 Na at 3.40 Å and 3 Rb at 3.77 Å"}, "lowest_mixture_of_other_formulas": [{"formula": "NaZnSb", "space_group": "Pnma", "share_of_atoms": 0.5, "formation_energy_eV_per_atom": -0.402, "structure_is_by_analogy": true}, {"formula": "RbZnSb", "space_group": "P6_3/mmc", "share_of_atoms": 0.5, "formation_energy_eV_per_atom": -0.491, "structure_is_by_analogy": true}], "energy_above_that_mixture_meV_per_atom": 3}, "notes_on_the_results": {"notes": ["The NaZnSb in the mixture lies 11 meV per atom below a measured form, which is in space group P4/nmm (COD 7221369).", "The relaxed crystal is itself among the listed phases, one from Alexandria.", "No moments survive from a start with parallel spins.", "The band gap is indirect, from Γ to a point near k = (0, 0, 0.2). At their nearest, the two edges' k-points lie 0.13 Å⁻¹ apart. The least direct gap lies at a point near k = (0, 0, 0.11). Here k is in the reciprocal axes of the conventional cell."], "on_the_method": {"known_error": "On compounds with a large volume per atom in our tests, it missed measured formation enthalpies by 0.06 eV per atom and volumes by 1.7% on average. Its competing phases and elements may have used any of our builds. Put on one zero, their energies agreed within 0.13 meV per atom in nine of ten, but about one magnetic run in fifty ended in another state."}}, "run_times": {"relaxation_and_ground_state": ["The learned potential PET-MAD, first guess at the structure, which DFT may not use (6 atoms): 15 s on 4 vCPUs (AMD EPYC).", "r²SCAN+rVV10 single point, 3 runs (6 atoms): from 5 s (50 k-points) to 7 s (243 k-points) on 4 vCPUs (Intel Xeon), summing to 19 s.", "r²SCAN+rVV10 relaxation (6 atoms, 75 k-points, 5 steps): 9 s on 4 vCPUs (Intel Xeon).", "r²SCAN+rVV10 single point with band energies, 3 runs (6 atoms, 75 k-points): from 5 s (bands at 9 k-points) to 11 s (bands at 77 k-points) on 4 vCPUs (Intel Xeon), summing to 22 s.", "r²SCAN+rVV10+SOC single point with band energies (6 atoms, 50 k-points, bands at 10 k-points): 11 s on 4 vCPUs (Intel Xeon).", "r²SCAN+rVV10+SOC single point with band energies (6 atoms, 50 k-points, with a search for the band edges over many further k-points): 6 s on 16 vCPUs (AMD EPYC).", "Together these used 6.7 vCPU-minutes."]}}